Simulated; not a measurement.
{"material": "amorphous SiO₂/largely crystalline HfO₂ with an oxide layer of 75% Tc and 25% Be", "family": "dipole layers between amorphous silica and largely crystalline hafnia", "design": {"dopant": "Be", "codopant": "Tc", "share": 75}, "added_cations_1e14_per_cm2": {"Be": 1.81, "Tc": 5.44}, "method": "Learned potentials made this structure. NEP89 quenched the two films, and PET-MAD relaxed them, and then, with every mass set to 25 u, melted the middle of the stack at 5000 K, held it at 3200 K for 4.5 ps, cooled it to 1400 K in 9 ps and then to 100 K, and relaxed it. r²SCAN at 500 eV (PAW, Γ point, dipole correction) then relaxed it for up to 12 steps, towards 0.12 eV/Å. Atoms tagged 0 stayed where the potentials put them, and those tagged 2 moved as one body. The undoped stacks' and crystalline oxides' values were calculated beforehand in the DFT code, with the same PAW files. A threshold shift is the vacuum step of a blank, which is the same stack with a layer of HfO₂, less this stack's. In trials with Tc alone, no chain of bonds joined the silica to the hafnia in 8 of 11 cells. The shift of such a cell is that of two separate faces with the oxide between them, and not of a bonded gate stack.", "check_against_measurements": "This method missed its check: for six elements, differences between mean shifts were 0.32 V off, where 0.25 was allowed and predicting no change gives 0.44. That supports a large change's direction, and not its size. The other quantities are unchecked. No measured shift was compared for Be. No measured shift was compared for Tc.", "limits": "There is no silicon channel, gate metal or fixed charge, and the layer was put at the interface by hand. The potentials have no explicit long-range electrostatics. PET-MAD's energies favour large dipoles more than r²SCAN's do, so it probably exaggerates differences between layers. The slab's free faces can set its gap. The melt's height is fixed by an assumed volume for each oxide, which the added thickness mostly repeats.", "note": "This is one small glass. Its step scatters from glass to glass by 0.6 to 1.2 V, depending on the layer, so only the mean of many is a prediction. A state's shares are as the DFT code divides it among the atoms, and another division would give other shares.", "zero_of_the_shifts": "The blank only adds HfO₂ to HfO₂, which should shift nothing, yet its vacuum step lies 0.26 ± 0.05 V from that of the stack with no layer, for an unknown cause. So the zero of these shifts is unsure by about that much, and those from the blank were mostly more negative than the measured ones.", "r2SCAN": {"vacuum_step_hafnia_less_silica_eV": -1.262, "slab_gap_eV": 1.03, "highest_filled_state_shares": {"O": 0.96, "Si": 0.0, "Hf": 0.04, "Tc": 0.0, "Be": 0.0}, "lowest_empty_state_shares": {"O": 0.51, "Si": 0.0, "Hf": 0.02, "Tc": 0.48, "Be": 0.0}, "threshold_shift_V": -0.363, "largest_force_left_eV_per_angstrom": 2.848, "dopants": {"Be": {"effective_coordination_number": 3.35, "oxygen_bond_angstrom": 1.569, "share_of_its_oxygens_on_Si": 0.29, "share_of_its_oxygens_on_Hf": 0.43}, "Tc": {"effective_coordination_number": 3.93, "oxygen_bond_angstrom": 1.711, "share_of_its_oxygens_on_Si": 0.04, "share_of_its_oxygens_on_Hf": 0.33}}, "Si_O_Si_bridges": 46, "oxygens_on_one_Si": 4, "O_O_bonds": 0}, "structure_from_the_learned_potentials": {"cell_angstrom": [10.5, 10.5, 31.0], "elements": "O Si O O O O O O O O O O O Si Si Si O O Si Si O O O O Si Si O Si Si O Si O Si O O O O Si O Si Si O O O Si O O O O O Si O O O O O O O Si O Si O Si O O Si Si Si Si O O O O Hf O O O Hf O O O Hf O O Hf O O Hf Hf O O Hf O O O O Hf O O O O Hf Hf O Hf O Hf Hf O Hf O O O Hf O O Hf O O Hf O O O Hf Hf O Hf O O O O Hf Hf O O Hf O O O O O Hf O O Tc O O Be Tc O O O O Tc O O O O O O O O O Be O Tc Tc O O O O O O Tc O", "tags": "1001100011101111001100100000111001101100011111010110100111100001110011001211212221112211222111111221212222212112122211212211211122122112211122211111111111111111111111111111111", "positions_angstrom": [[7.447, 9.159, 11.85], [8.002, 7.991, 5.94], [7.133, 3.147, 7.311], [8.051, 6.446, 9.314], [1.18, 6.44, 10.439], [8.863, 3.274, 5.403], [6.727, 7.056, 5.554], [1.797, 2.548, 8.39], [9.627, 7.459, 11.948], [0.959, 7.515, 15.388], [3.394, 6.718, 14.729], [3.029, 1.208, 6.476], [10.039, 10.065, 12.001], [6.048, 10.023, 11.682], [9.764, 3.416, 11.603], [2.062, 7.391, 14.225], [7.755, 9.486, 5.278], [6.931, 1.698, 5.054], [4.946, 4.953, 11.46], [3.236, 10.109, 13.129], [6.109, 5.636, 7.686], [7.339, 0.576, 7.415], [10.286, 3.423, 10.064], [2.779, 5.827, 8.292], [5.842, 5.8, 6.099], [6.678, 1.872, 8.182], [9.803, 2.257, 7.859], [6.895, 0.259, 5.856], [4.613, 8.803, 9.265], [1.411, 6.582, 12.996], [0.328, 6.344, 11.846], [10.271, 7.116, 8.071], [10.006, 3.238, 6.54], [2.156, 0.447, 12.213], [5.453, 3.389, 11.37], [5.298, 10.439, 5.858], [5.974, 5.691, 10.45], [6.778, 2.472, 11.237], [10.113, 4.796, 6.986], [2.876, 5.554, 6.692], [8.895, 7.682, 8.73], [7.096, 2.067, 9.698], [8.158, 3.149, 11.774], [5.397, 9.861, 10.218], [9.038, 8.891, 11.447], [0.075, 2.167, 12.313], [8.03, 8.326, 7.525], [3.489, 5.276, 10.776], [1.516, 6.285, 6.107], [4.69, 9.642, 12.552], [0.609, 0.756, 11.673], [4.183, 9.732, 8.024], [6.433, 1.07, 11.989], [0.881, 2.665, 5.891], [4.234, 6.1, 5.968], [9.137, 8.838, 9.826], [2.389, 8.913, 13.72], [3.387, 7.884, 9.871], [2.705, 6.362, 9.841], [3.01, 3.944, 6.499], [10.464, 6.344, 6.648], [6.355, 4.455, 5.284], [4.367, 0.51, 7.062], [10.137, 4.895, 12.122], [0.589, 0.947, 10.043], [6.45, 6.35, 9.087], [2.219, 2.569, 6.81], [7.271, 3.165, 5.698], [0.365, 2.264, 9.103], [5.769, 7.783, 8.863], [9.401, 7.14, 5.641], [5.075, 1.674, 7.964], [3.891, 9.899, 21.996], [9.179, 10.022, 25.518], [3.967, 1.996, 22.255], [2.43, 9.86, 19.956], [5.679, 8.559, 24.124], [9.216, 5.599, 21.841], [2.179, 0.782, 23.938], [2.18, 3.307, 24.126], [7.43, 0.816, 25.894], [3.929, 3.31, 20.526], [8.639, 1.394, 16.825], [4.496, 9.328, 18.487], [7.428, 7.44, 24.414], [3.928, 6.066, 25.885], [3.885, 4.681, 21.987], [6.523, 0.142, 18.778], [2.18, 10.024, 25.519], [3.93, 8.874, 25.945], [9.177, 0.776, 23.935], [5.578, 0.627, 21.84], [7.15, 1.871, 22.169], [0.664, 1.938, 22.221], [5.625, 3.09, 17.398], [2.138, 4.514, 20.134], [7.406, 3.03, 20.531], [3.93, 0.816, 25.889], [2.18, 8.557, 24.127], [6.748, 6.394, 18.145], [5.68, 6.033, 23.933], [0.625, 3.149, 20.616], [3.929, 2.191, 24.418], [9.179, 3.302, 24.129], [5.679, 4.775, 25.514], [7.426, 3.626, 25.944], [3.928, 7.442, 24.416], [7.397, 7.738, 20.066], [7.428, 8.874, 25.941], [4.092, 8.325, 20.678], [6.646, 10.317, 14.396], [0.43, 3.623, 25.944], [6.065, 9.565, 20.593], [5.68, 10.025, 25.518], [9.181, 8.553, 24.126], [0.426, 6.064, 25.894], [0.619, 7.458, 17.282], [5.754, 4.172, 20.303], [9.183, 6.026, 23.933], [2.274, 0.716, 21.836], [2.174, 6.03, 23.935], [3.93, 3.625, 25.944], [0.559, 4.615, 22.048], [2.1, 5.953, 21.812], [0.429, 7.437, 24.419], [7.434, 4.559, 22.126], [5.765, 5.638, 21.891], [1.509, 5.936, 17.866], [0.43, 8.873, 25.946], [7.429, 6.067, 25.886], [5.133, 5.3, 15.758], [2.179, 4.774, 25.517], [7.428, 2.189, 24.42], [2.716, 6.971, 20.044], [7.562, 9.034, 18.525], [0.43, 2.188, 24.418], [5.679, 3.308, 24.124], [7.356, 7.127, 22.2], [3.873, 7.23, 22.328], [0.273, 8.262, 19.336], [5.682, 0.782, 23.937], [9.179, 4.774, 25.518], [0.427, 0.814, 25.89], [8.752, 9.111, 21.121], [10.373, 9.355, 20.626], [8.858, 6.457, 20.097], [5.665, 0.52, 16.814], [2.478, 5.684, 19.019], [7.52, 6.734, 16.637], [3.224, 3.365, 16.124], [1.818, 9.236, 17.267], [8.034, 3.752, 18.282], [7.691, 5.358, 15.701], [4.451, 4.194, 16.911], [6.651, 7.875, 15.748], [3.869, 4.867, 18.443], [9.821, 3.769, 16.174], [3.075, 1.194, 17.719], [2.351, 1.981, 20.259], [9.172, 7.266, 17.014], [5.011, 5.412, 12.97], [10.365, 0.37, 19.894], [0.896, 9.623, 22.014], [4.523, 5.864, 14.299], [5.949, 2.389, 14.756], [9.257, 2.855, 17.46], [5.514, 0.813, 15.096], [0.403, 7.096, 22.182], [5.54, 6.961, 20.32], [0.116, 2.658, 18.572], [3.826, 0.528, 14.438], [7.837, 1.348, 19.461], [5.246, 1.565, 20.044], [2.926, 10.127, 18.259], [9.231, 3.772, 20.619]]}, "structure_after_r2SCAN": {"cell_angstrom": [10.5, 10.5, 31.0], "elements": "O Si O O O O O O O O O O O Si Si Si O O Si Si O O O O Si Si O Si Si O Si O Si O O O O Si O Si Si O O O Si O O O O O Si O O O O O O O Si O Si O Si O O Si Si Si Si O O O O Hf O O O Hf O O O Hf O O Hf O O Hf Hf O O Hf O O O O Hf O O O O Hf Hf O Hf O Hf Hf O Hf O O O Hf O O Hf O O Hf O O O Hf Hf O Hf O O O O Hf Hf O O Hf O O O O O Hf O O Tc O O Be Tc O O O O Tc O O O O O O O O O Be O Tc Tc O O O O O O Tc O", "tags": "1001100011101111001100100000111001101100011111010110100111100001110011001211212221112211222111111221212222212112122211212211211122122112211122211111111111111111111111111111111", "positions_angstrom": [[7.411, 9.184, 11.878], [8.002, 7.991, 5.94], [7.133, 3.147, 7.311], [8.046, 6.452, 9.319], [1.162, 6.442, 10.419], [8.863, 3.274, 5.403], [6.727, 7.056, 5.554], [1.797, 2.548, 8.39], [9.615, 7.506, 11.95], [0.827, 7.411, 15.378], [3.308, 6.676, 14.746], [3.029, 1.208, 6.476], [9.973, 10.127, 12.002], [6.001, 10.041, 11.723], [9.792, 3.452, 11.61], [2.009, 7.442, 14.273], [7.755, 9.486, 5.278], [6.931, 1.698, 5.054], [4.932, 4.965, 11.446], [3.213, 10.175, 13.224], [6.109, 5.636, 7.686], [7.339, 0.576, 7.415], [10.299, 3.44, 10.067], [2.779, 5.827, 8.292], [5.842, 5.8, 6.099], [6.678, 1.872, 8.182], [9.803, 2.257, 7.859], [6.895, 0.259, 5.856], [4.596, 8.8, 9.27], [1.42, 6.758, 12.935], [0.323, 6.403, 11.829], [10.271, 7.116, 8.071], [10.006, 3.238, 6.54], [2.109, 0.398, 12.252], [5.485, 3.416, 11.37], [5.298, 10.439, 5.858], [5.942, 5.728, 10.442], [6.795, 2.481, 11.236], [10.113, 4.796, 6.986], [2.876, 5.554, 6.692], [8.895, 7.682, 8.73], [7.099, 2.05, 9.703], [8.193, 3.127, 11.78], [5.313, 9.85, 10.284], [9.002, 8.928, 11.449], [0.13, 2.224, 12.328], [8.03, 8.326, 7.525], [3.468, 5.257, 10.764], [1.516, 6.285, 6.107], [4.67, 9.688, 12.66], [0.588, 0.782, 11.69], [4.183, 9.732, 8.024], [6.403, 1.092, 12.005], [0.881, 2.665, 5.891], [4.234, 6.1, 5.968], [9.101, 8.843, 9.833], [2.436, 9.015, 13.992], [3.382, 7.868, 9.87], [2.692, 6.353, 9.836], [3.01, 3.944, 6.499], [10.464, 6.344, 6.648], [6.355, 4.455, 5.284], [4.367, 0.51, 7.062], [10.136, 4.95, 12.117], [0.588, 0.971, 10.063], [6.445, 6.37, 9.078], [2.219, 2.569, 6.81], [7.271, 3.165, 5.698], [0.364, 2.274, 9.103], [5.78, 7.813, 8.862], [9.401, 7.14, 5.641], [5.075, 1.674, 7.964], [3.289, 9.92, 22.009], [8.641, 10.025, 25.581], [3.418, 1.995, 22.322], [2.005, 9.949, 19.779], [5.141, 8.562, 24.187], [8.73, 5.664, 21.887], [1.641, 0.785, 24.001], [1.642, 3.31, 24.189], [6.892, 0.819, 25.956], [3.422, 3.313, 20.595], [8.381, 2.253, 16.437], [4.06, 9.402, 18.179], [6.89, 7.443, 24.477], [3.39, 6.069, 25.948], [3.353, 4.691, 22.06], [5.998, 0.305, 18.846], [1.642, 10.027, 25.582], [3.392, 8.877, 26.008], [8.639, 0.779, 23.998], [5.012, 0.63, 21.912], [6.595, 1.882, 22.194], [0.127, 1.99, 22.245], [4.222, 3.166, 17.922], [1.75, 4.542, 20.046], [6.887, 3.11, 20.589], [3.392, 0.819, 25.952], [1.642, 8.56, 24.19], [6.424, 6.716, 18.22], [5.142, 6.036, 23.996], [0.108, 3.19, 20.54], [3.391, 2.194, 24.481], [8.641, 3.305, 24.192], [5.142, 4.778, 25.577], [6.888, 3.629, 26.007], [3.39, 7.446, 24.479], [6.849, 7.827, 20.13], [6.89, 8.877, 26.004], [3.588, 8.339, 20.769], [6.595, 10.586, 14.587], [-0.107, 3.626, 26.007], [5.441, 9.587, 20.595], [5.142, 10.028, 25.581], [8.643, 8.556, 24.189], [-0.111, 6.067, 25.957], [-0.03, 7.554, 17.105], [5.208, 4.212, 20.354], [8.645, 6.029, 23.996], [1.691, 0.772, 21.914], [1.636, 6.034, 23.998], [3.392, 3.628, 26.007], [0.086, 4.638, 21.975], [1.584, 5.976, 21.874], [-0.109, 7.44, 24.482], [6.92, 4.633, 22.16], [5.228, 5.675, 21.94], [0.587, 6.172, 18.162], [-0.108, 8.876, 26.008], [6.891, 6.07, 25.948], [4.576, 4.81, 15.608], [1.641, 4.778, 25.58], [6.89, 2.192, 24.482], [2.076, 7.08, 20.14], [7.082, 9.206, 18.596], [-0.108, 2.191, 24.481], [5.141, 3.311, 24.186], [6.808, 7.216, 22.242], [3.382, 7.245, 22.382], [-0.458, 8.737, 19.048], [5.144, 0.785, 24.0], [8.642, 4.777, 25.581], [-0.111, 0.817, 25.952], [8.118, 9.426, 21.045], [9.672, 9.704, 20.422], [8.412, 6.658, 20.216], [5.38, 0.9, 16.917], [1.816, 5.88, 19.05], [6.841, 7.381, 16.689], [2.087, 3.852, 16.329], [1.332, 9.205, 17.179], [7.468, 4.126, 18.251], [6.716, 6.179, 15.516], [3.551, 4.435, 16.939], [5.762, 8.601, 16.221], [3.137, 5.666, 18.053], [9.274, 4.87, 16.349], [2.448, 1.158, 17.566], [1.836, 1.987, 20.285], [8.551, 7.827, 16.638], [4.96, 5.448, 12.95], [9.765, 0.831, 19.939], [0.335, 9.617, 21.702], [4.351, 5.722, 14.281], [5.883, 2.663, 14.837], [8.81, 3.594, 17.369], [5.422, 1.102, 15.176], [-0.095, 7.068, 22.35], [4.999, 6.983, 20.351], [-0.347, 3.187, 18.457], [3.782, 0.77, 14.414], [7.287, 1.572, 19.369], [4.698, 1.549, 20.122], [2.481, 10.093, 18.118], [8.714, 3.846, 20.64]]}, "run_times": ["melt and quench of 2 cells with the learned potential PET-MAD, 64 runs (175 atoms): 2,237 to 7,540 s each on 4 vCPUs (AMD EPYC, Intel Xeon).", "r²SCAN relaxation, 126 runs (175 atoms): 213 to 1,659 s each on 16 vCPUs (AMD EPYC, Intel Xeon).", "HSE06 single point, 3 runs (175 atoms): 982 to 1,616 s each on 16 vCPUs (AMD EPYC, Intel Xeon)."]}